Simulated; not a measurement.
{"formula": "CaSiO3", "space_group": "P-1", "property": "refractive index and optical absorption", "method": {"name": "r²SCAN by independent particles, moved to HSE06's gap, without excitons, local fields, phonons or spin–orbit coupling", "program": "dft", "known_error": "In our tests on 54 crystals with direct gaps over 1.2 eV, it missed the refractive index measured below the gap by 3% on average, while Abbe numbers were about a quarter too high, and absorption near the edge was often only half the measured."}, "notes": ["The onsets share the error of HSE06's gap. In our tests on 19 crystals other than halides to which it gave over 6 eV, HSE06 missed the measured gap, mostly an edge of absorption, by 0.65 eV on average, and was usually too narrow.", "The remaining notes are on the crystal's structure and ground state.", "The gap in r²SCAN is typically 20 to 30% too narrow, by our tests."], "values": {"refractive_index_at_long_wavelengths": 1.62, "electronic_permittivity": 2.63, "refractive_index_at_589_nm": 1.63, "refractive_index_at_589_nm_by_polarisation": {"at 36° from a": 1.63, "along b": 1.64, "at 43° from c": 1.64}, "birefringence_at_long_wavelengths": 0.011, "birefringence_at_589_nm": 0.012, "abbe_number": 69, "onset_of_direct_absorption_at_1_per_μm_eV": 7.23, "onset_above_band_gap_eV": 0.56, "onset_of_direct_absorption_at_10_per_μm_eV": 8.18, "direct_absorption_at_589_nm_per_μm": 0, "efficiency_of_an_ideal_solar_cell_0.5_μm_thick_by_direct_absorption_percent": 0.0}, "measured": ["Measured: refractive index 1.632 (wollastonite, at 589 nm, single listed value).", "Measured: refractive index 1.61 (wollastonite, at 589 nm, anisotropic crystal).", "Measured: refractive index 1.61 (β, wollastonite).", "Measured: refractive index 1.63 (wollastonite, at 589 nm, single value).", "Measured: size of the birefringence 0.014 (wollastonite, triclinic, at 589 nm, natural mineral).", "Measured: size of the birefringence 0.014 (wollastonite, at 589 nm, gamma minus alpha)."], "structure": {"cell": {"a": 7.075, "b": 7.319, "c": 7.926, "alpha": 103.42, "beta": 95.33, "gamma": 90.06}, "sites": [["Ca", "2i", 0.029, 0.2509, 0.0054], ["Ca", "2i", 0.2601, 0.9235, 0.6994], ["Ca", "2i", 0.2633, 0.4295, 0.7041], ["Si", "2i", 0.2302, 0.5461, 0.3152], ["Si", "2i", 0.2307, 0.112, 0.315], ["Si", "2i", 0.4434, 0.7764, 0.1032], ["O", "2i", 0.0346, 0.5634, 0.1983], ["O", "2i", 0.0357, 0.036, 0.1963], ["O", "2i", 0.2346, 0.1269, 0.5184], ["O", "2i", 0.2358, 0.6326, 0.5199], ["O", "2i", 0.2724, 0.3207, 0.2798], ["O", "2i", 0.2998, 0.7312, 0.9289], ["O", "2i", 0.3299, 0.2265, 0.902], ["O", "2i", 0.4063, 0.6292, 0.2296], ["O", "2i", 0.4074, 0.9877, 0.2276]], "relaxed_in": "r²SCAN", "starting_structure": "a measured one from the Crystallography Open Database"}, "ground_state": {"method": "r²SCAN", "program": "dft", "energy_above_hull_meV_per_atom": 0, "magnetic_order": "none"}, "notes_on_the_results": {"notes": ["Every transition is moved up by 1.10 eV, which makes the least direct gap 6.83 eV, as in HSE06. The band gap in HSE06 is 6.66 eV, and without phonons nothing is absorbed between the two.", "The transition across r²SCAN's least direct gap, at Γ, is weak: its Kane energy 2|p|²/m is 0.32 eV, as a mean over polarisations. The first transition at that point whose mean Kane energy is 1 eV or more lies 0.79 eV higher.", "Direct absorption that is under 1 per μm, but can still matter in a thick piece, begins at the least direct gap of 6.83 eV.", "Some polarisation reaches 1 per μm at 7.00 eV, and at 7.40 eV all of them do, a spread of 0.40 eV.", "Up to 14 eV, the mean ε₂, smoothed, has a peak of 3.5 at 11.3 eV."]}, "run_times": {"this_property": ["HSE06 single point with band energies (30 atoms, 18 k-points, bands at 1 k-point): 1.9 min on 16 vCPUs (AMD EPYC).", "r²SCAN single point with independent-particle optics, 2 runs (30 atoms, 48 k-points): 23 s (1 k-point for the optics, 90 empty bands) and 8.6 min (123 empty bands) on 16 vCPUs.", "Together these used 2.9 vCPU-hours."]}}